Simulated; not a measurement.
{"formula": "LiTlSrF6", "space_group": "P312", "property": "spin–orbit splittings at the band edges", "method": {"name": "r²SCAN with spin–orbit coupling", "program": "dft", "known_error": "In our tests on 11 semiconductors with no atom heavier than tellurium, r²SCAN's split-off energies were typically 5% under the measured ones (in Carrier and Wei, arXiv:cond-mat/0403409), while its gaps are usually too narrow, and its spin splittings have had only one test against measurement (Sakano et al., arXiv:1205.3005)."}, "notes": ["The bands, and so the gap, were made self-consistent with spin–orbit coupling, with no atom moved.", "Coordinates of k are in the reciprocal axes of the conventional cell.", "The remaining notes are on the crystal's structure and ground state.", "The gap of a halide in r²SCAN is typically 25 to 35% too narrow, by our tests."], "structure": {"cell": {"a": 5.441, "c": 5.299}, "sites": [["Li", "1a", 0, 0, 0], ["Tl", "1c", "1/3", "2/3", 0], ["Sr", "1f", "2/3", "1/3", 0.5], ["F", "6l", 0.0145, 0.3168, 0.7798]], "relaxed_in": "r²SCAN", "starting_structure": "a calculated one from the Alexandria database"}, "values": {"r²SCAN_gap_without_the_coupling_eV": 4.36, "r²SCAN_gap_with_the_coupling_eV": 4.34, "valence_top_at": "near k = (0.65, −0.31, 0.15)", "conduction_bottom_at": "Γ", "valence_spin_splitting_meV": 12, "conduction_spin_splitting_meV": 0, "conduction_spin_splitting_coefficient_α_eV_Å": "under 0.05"}, "ground_state": {"method": "r²SCAN", "program": "dft", "energy_above_hull_meV_per_atom": 60, "magnetic_order": "none"}, "notes_on_the_results": {"notes": ["Without the coupling, neither edge is a threefold level that lies clear of the other bands, so no split-off energy is given.", "Spins at the valence edge: the band's two branches lie 12 meV apart. The edge is a valley away from the k-points at which time reversal makes them meet, so it has no linear coefficient. Of such points the band comes nearest to the edge at A, 42 meV lower, near which its branches part by 2αk, with α of 0.25 eV Å along [0 0 1] and next to nothing across it.", "Spins at the conduction edge: the band's two branches lie within 1 meV of each other. Near Γ they have no splitting that is linear in k, or one with a coefficient under 0.05 eV Å."]}, "run_times": {"this_property": ["r²SCAN+SOC single point with band energies (9 atoms, 81 k-points, with a search for the band edges over many further k-points): 7 s on 16 vCPUs (AMD EPYC)."]}}